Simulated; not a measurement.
{"molecule": "InBr3(CO)", "what": "The cross section and rate for the ionisation of tribromo(carbonyl)indium by electrons, with its polarisability, in the gas", "formula": "CBr3InO", "ligands": {"CO": "carbonyl"}, "about": "Each species is calculated as one molecule in vacuum, in its lowest form found. Molecules are chosen to fill series, and some have never been made.", "series": ["The ions of MBr3(CO), in the gas", "The ions of In(CO)X3, in the gas", "The ions of InBr3L (L neutral), in the gas"], "method": {"structure": "The lowest form found of the neutral, a singlet, from starts that the learned potential OrbMol-v2 proposed. It was relaxed in ωB97X-D3(BJ), in PySCF.", "cross_section": "The binary-encounter-Bethe (BEB) model of Kim and Rudd (Phys. Rev. A 50, 3954), a formula with no fitted constant, on the binding and kinetic energies of Hartree–Fock orbitals from PySCF 2.15.1. Those are in def2-TZVP. The level with the largest share (46%) of the orbital that ωB97X-D3(BJ)'s ion lacks is moved to ωB97M-V's vertical ionisation energy, as is any that lies above that, and the others keep Hartree–Fock's energies, which are often too deep. The rates depend strongly on those levels, so they're rougher than the peak. It's the total over all the ions that a collision gives, but leaves out excitation followed by autoionisation. Orbitals of like energies are listed together. Atoms beyond Ne have that basis uncontracted, and SBKJC core potentials, after Huo and Kim (Chem. Phys. Lett. 319, 576). Ionisation from those cores is left out.", "on_G₀W₀'s_levels": "The same sum, on ωB97X-D3(BJ)'s orbitals in that basis, with their binding energies from PySCF's G₀W₀ (density-fitted, by analytic continuation), and with no level moved. Each estimates a band of the photoelectron spectrum, without spin–orbit coupling, though beyond about 20 eV a real band often breaks up into satellites. Levels that DFT puts deeper than 40 eV only keep DFT's energies, and are marked so. A level's make-up is Löwdin's, in the free atoms' orbitals.", "dipole_and_polarisability": "ωB97M-V without its VV10 term, in PySCF, with all electrons in x2c-TZVPPall and diffuse functions. The polarisability is the electronic part alone, from the dipole in small static fields."}, "checks_against_measurements": ["On 13 measured peak cross sections of main-group molecules (etchants, CO2 and halides of Si, Ga, Ge and Sn), BEB on Hartree–Fock's levels is off by a mean of 1.54 Å² (20.6%), and it misses the limits that were set beforehand (20% in values, 50% in their differences, and 85% of those with the right sign). Its mean signed error is -9.8%, and its largest is 3.71 Å². Its differences between related molecules are 38% off, and 10 of the 11 that are clearly not zero have the right sign. On those 13, BEB on G₀W₀'s levels is off by 22.7%, and misses the limits too. On 7 more (alcohols, oxides of nitrogen and C2H2), which are too few to judge, the two are off by 12.5% and 20.6%, or 16.1% and 19.5% with a rough value for SiMe4.", "The rates, and the cross sections away from the peak, aren't checked.", "On 240 measured photoelectron bands up to 20 eV, of 50 small closed-shell molecules with no metal (matched in order), G₀W₀ is off by a mean of 0.24 eV (1.6%) and at most 1.0 eV, which passes the limit of 3% that was set beforehand. On 58 measured first bands of closed shells, many with heavy atoms, G₀W₀ is off by a mean of 0.15 eV (1.3%) and at most 0.5 eV, which passes the limit of 3% that was set beforehand. Radicals' aren't checked.", "On 16 measured polarisabilities (of hydrides, halides, three metallocenes and OsO4), ωB97M-V is off by a mean of 0.31 Å³ (3.6%), which passes the limit of 6% that was set beforehand, as do its trends. It had no case like this one, so this counts as unchecked."], "vertical_ionisation_energy_eV": {"ωB97M-V": 10.59, "PBE0-D3(BJ)": 10.12, "r²SCAN-D4": 9.85, "B2GP-PLYP-D3(BJ)": 10.57, "CCSD(T)": 10.63}, "Hartree–Fock_orbitals_[binding_eV,kinetic_eV,electrons]": [[11.4, 18.3, 2, "moved to the ionisation energy"], [11.5, 19.5, 8], [11.9, 18.5, 2], [12.9, 18.7, 4], [14.8, 22.9, 2], [18.3, 38.0, 2], [19.1, 54.3, 4], [23.5, 72.3, 2], [27.4, 29.9, 4], [27.9, 25.7, 2], [30.1, 122.8, 4], [30.5, 106.6, 6], [43.2, 79.1, 2], [99.5, 89.6, 6], [146.7, 59.7, 2], [311.0, 436.2, 2], [564.0, 794.4, 2]], "BEB_cross_section_Å²": {"12 eV": 0.44, "15 eV": 3.09, "20 eV": 7.22, "30 eV": 12.4, "50 eV": 16.5, "70 eV": 17.2, "100 eV": 16.5, "200 eV": 13.0, "500 eV": 7.65, "1000 eV": 4.67}, "its_peak": {"eV": 70, "Å²": 17.2}, "BEB_rate_coefficient_for_Maxwellian_electrons_m³_per_s": {"kT = 2 eV": {"value": 4.1e-16, "with_the_methods'_highest_and_lowest_ionisation_energies": [4.1e-16, 4.8e-16]}, "kT = 3 eV": {"value": 3.7e-15, "with_the_methods'_highest_and_lowest_ionisation_energies": [3.7e-15, 4.1e-15]}, "kT = 5 eV": {"value": 2.5e-14, "with_the_methods'_highest_and_lowest_ionisation_energies": [2.5e-14, 2.6e-14]}, "kT = 10 eV": {"value": 1.3e-13, "with_the_methods'_highest_and_lowest_ionisation_energies": [1.3e-13, 1.3e-13]}}, "on_G₀W₀'s_levels": {"G₀W₀_levels_[binding_eV,kinetic_eV,electrons,make-up]": [[10.7, 18.5, 2, "100% Br 4p"], [10.9, 19.9, 8, "99% Br 4p"], [11.2, 19.4, 2, "88% Br 4p"], [12.1, 19.1, 4, "86% Br 4p"], [14.0, 27.5, 2, "49% Br 4p"], [16.6, 35.6, 2, "26% C 2s, 25% C 2p"], [18.3, 55.8, 4, "70% O 2p, 27% C 2p"], [21.1, 72.7, 2, "60% O 2p, 21% O 2s"], [23.6, 48.9, 4, "62% Br 4s, 29% In 4d"], [24.1, 48.3, 2, "61% Br 4s, 29% In 4d"], [26.0, 121.2, 4, "100% In 4d"], [26.1, 84.8, 6, "70% In 4d, 26% Br 4s"], [37.4, 80.4, 2, "57% O 2s"], [86.9, 89.8, 6, "100% In 4p", "DFT's"], [130.1, 60.4, 2, "99% In 4s", "DFT's"], [284.5, 435.4, 2, "99% C 1s", "DFT's"], [527.4, 793.7, 2, "100% O 1s", "DFT's"]], "BEB_cross_section_Å²": {"12 eV": 0.91, "15 eV": 4.04, "20 eV": 8.52, "30 eV": 14.2, "50 eV": 18.5, "70 eV": 19.1, "100 eV": 18.2, "200 eV": 14.3, "500 eV": 8.4, "1000 eV": 5.11}, "its_peak": {"eV": 68, "Å²": 19.1}, "BEB_rate_coefficient_for_Maxwellian_electrons_m³_per_s": {"kT = 2 eV": 5.7e-16, "kT = 3 eV": 4.8e-15, "kT = 5 eV": 3e-14, "kT = 10 eV": 1.5e-13}, "agreement": "Its first level, at 10.73 eV, is within 1% of ωB97M-V's vertical ionisation energy without its spin–orbit shift. Its peak is 11% above that on Hartree–Fock's levels, and its rate at kT = 3 eV is 29% above theirs."}, "in_ωB97M-V": {"dipole_moment_D": 2.3, "mean_polarisability_Å³": 17.1}, "atoms_in_ωB97X-D3(BJ)_Å": "In 0.000 0.000 0.000; Br 2.429 -0.034 0.122; Br -1.126 -1.292 -1.726; Br -1.232 1.718 1.204; C -0.327 -1.819 1.850; O -0.470 -2.598 2.640", "run_times": ["ωB97X-D3(BJ) relaxations of a neutral species, with its vibrations, and its single points in four functionals and with spin–orbit coupling, and its ions at that structure, its Hartree–Fock orbitals and its dipole in small fields, in PySCF (6 atoms): 921 s on 8 vCPUs (Intel Xeon).", "ωB97X-D3(BJ) single points of a neutral and its cation, with the neutral's Hartree–Fock orbitals and G0W0 levels, in PySCF (6 atoms): 306 s on 8 vCPUs (Intel Xeon)."]}